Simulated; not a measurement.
{"material": "amorphous SiO₂/largely crystalline HfO₂ with an oxide layer of 75% Be and 25% Sr", "family": "dipole layers between amorphous silica and largely crystalline hafnia", "design": {"dopant": "Be", "codopant": "Sr", "share": 25}, "added_cations_1e14_per_cm2": {"Be": 5.44, "Sr": 1.81}, "method": "Learned potentials made this structure. NEP89 quenched the two films, and PET-MAD relaxed them, and then, with every mass set to 25 u, melted the middle of the stack at 5000 K, held it at 3200 K for 4.5 ps, cooled it to 1400 K in 9 ps and then to 100 K, and relaxed it. r²SCAN at 500 eV (PAW, Γ point, dipole correction) then relaxed it for up to 12 steps, towards 0.12 eV/Å. Atoms tagged 0 stayed where the potentials put them, and those tagged 2 moved as one body. The undoped stacks' and crystalline oxides' values were calculated beforehand in the DFT code, with the same PAW files. A threshold shift is the vacuum step of a blank, which is the same stack with a layer of HfO₂, less this stack's.", "check_against_measurements": "This method missed its check: for six elements, differences between mean shifts were 0.32 V off, where 0.25 was allowed and predicting no change gives 0.44. That supports a large change's direction, and not its size. The other quantities are unchecked. No measured shift was compared for Be. Measured with Sr alone, in other stacks: the most negative of five caps of unknown dose (Kirsch et al., Applied Physics Letters, 2008), whose shifts were 0.25 to 0.6 V in size (Sivasubramani et al., VLSI Symposium 2007).", "limits": "There is no silicon channel, gate metal or fixed charge, and the layer was put at the interface by hand. The potentials have no explicit long-range electrostatics. PET-MAD's energies favour large dipoles more than r²SCAN's do, so it probably exaggerates differences between layers. The slab's free faces can set its gap. The melt's height is fixed by an assumed volume for each oxide, which the added thickness mostly repeats.", "note": "This is one small glass. Its step scatters from glass to glass by 0.6 to 1.2 V, depending on the layer, so only the mean of many is a prediction. A state's shares are as the DFT code divides it among the atoms, and another division would give other shares.", "zero_of_the_shifts": "The blank only adds HfO₂ to HfO₂, which should shift nothing, yet its vacuum step lies 0.26 ± 0.05 V from that of the stack with no layer, for an unknown cause. So the zero of these shifts is unsure by about that much, and those from the blank were mostly more negative than the measured ones.", "threshold_shift_of_all_cells_V": {"mean": -0.321, "standard_error": 0.072, "cells": 128, "mean_from_the_stack_with_no_layer": -0.056}, "r2SCAN": {"vacuum_step_hafnia_less_silica_eV": -1.831, "slab_gap_eV": 3.937, "highest_filled_state_shares": {"O": 0.94, "Si": 0.0, "Hf": 0.05, "Be": 0.0, "Sr": 0.0}, "lowest_empty_state_shares": {"O": 0.41, "Si": 0.0, "Hf": 0.59, "Be": 0.0, "Sr": 0.0}, "threshold_shift_V": 0.74, "largest_force_left_eV_per_angstrom": 0.052, "dopants": {"Be": {"effective_coordination_number": 3.18, "oxygen_bond_angstrom": 1.571, "share_of_its_oxygens_on_Si": 0.38, "share_of_its_oxygens_on_Hf": 0.46}, "Sr": {"effective_coordination_number": 5.02, "oxygen_bond_angstrom": 2.566, "share_of_its_oxygens_on_Si": 0.44, "share_of_its_oxygens_on_Hf": 0.33}}, "Si_O_Si_bridges": 43, "oxygens_on_one_Si": 10, "O_O_bonds": 0}, "structure_from_the_learned_potentials": {"cell_angstrom": [10.5, 10.5, 28.0], "elements": "O O O Si O O Si Si O O O O O O Si O O Si Si O O O Si O O Si Si Si Si O O O Si Si O O O O O O O O O Si O Si O O O O O O Si Si Si O Si O Si O Si O O Si O Si Si O O O O O O O Hf Hf O O O Hf O O O Hf O Hf Hf O O O O Hf O Hf O O Hf O Hf O Hf O O Hf O Hf O O O O O O Hf O O O O Hf Hf Hf O O O O O Hf O Hf O O O Hf Hf Hf O O Hf O Hf O O O O O Be Sr O O O Be O Sr Be Be O O O O Be Be", "tags": "0101010001001100011110011111000000101000011100110011001110000000111100112121111221111222211111112111122221221222211122112221111212112112212211211111111111111111", "positions_angstrom": [[1.491, 1.993, 8.754], [2.529, 3.816, 10.367], [9.067, 2.102, 5.248], [3.462, 0.17, 10.818], [9.126, 8.83, 7.406], [2.571, 5.785, 12.172], [10.117, 4.784, 8.13], [3.852, 3.66, 6.417], [1.049, 8.034, 7.473], [4.103, 9.245, 10.256], [8.272, 7.332, 5.405], [5.706, 0.946, 7.975], [7.513, 2.13, 9.668], [0.143, 10.204, 8.814], [5.2, 6.271, 7.032], [8.322, 10.027, 5.21], [3.523, 3.583, 7.977], [0.715, 0.907, 9.674], [1.989, 4.294, 11.797], [0.4, 4.55, 11.938], [9.266, 9.173, 11.519], [2.605, 4.09, 5.505], [10.39, 8.672, 8.408], [1.758, 0.186, 10.71], [9.061, 6.35, 11.502], [8.515, 2.097, 10.944], [7.782, 9.868, 11.413], [9.516, 4.817, 11.21], [1.323, 4.971, 5.879], [8.034, 4.657, 5.602], [4.728, 7.453, 6.026], [4.507, 6.543, 8.479], [7.152, 0.854, 8.726], [3.943, 8.838, 6.322], [6.16, 4.35, 14.395], [4.949, 4.838, 6.327], [9.924, 4.67, 9.673], [9.481, 3.463, 7.426], [6.614, 1.457, 5.529], [8.233, 0.871, 7.507], [0.058, 4.29, 5.14], [7.276, 10.079, 9.845], [2.196, 3.235, 12.975], [3.725, 7.93, 9.189], [1.112, 4.947, 7.507], [1.286, 8.006, 5.86], [10.038, 1.644, 10.536], [3.799, 1.523, 9.889], [4.82, 10.1, 5.895], [6.773, 6.34, 7.293], [8.502, 3.595, 11.576], [10.14, 7.688, 9.633], [9.26, 3.594, 5.809], [5.319, 1.043, 6.385], [2.899, 2.728, 9.215], [6.341, 7.185, 14.633], [7.516, 8.191, 13.897], [9.29, 6.03, 7.49], [9.034, 8.709, 5.781], [0.013, 8.662, 5.132], [8.076, 6.075, 6.409], [2.578, 8.879, 5.471], [1.52, 6.485, 5.382], [8.101, 0.973, 5.884], [7.002, 8.844, 12.453], [5.434, 5.724, 14.781], [9.956, 7.716, 11.234], [0.859, 7.772, 12.016], [3.565, 8.89, 7.901], [4.25, 2.17, 5.989], [3.995, 6.0, 14.247], [7.983, 0.91, 11.957], [6.996, 5.398, 22.162], [8.898, 3.807, 18.56], [4.284, 5.635, 22.262], [4.249, 5.243, 18.377], [9.768, 4.117, 14.355], [3.051, 8.66, 17.351], [8.146, 5.555, 16.464], [4.4, 1.732, 22.301], [8.308, 0.283, 22.304], [3.634, 0.385, 12.39], [6.064, 4.042, 18.732], [9.708, 9.032, 18.531], [8.57, 2.365, 16.04], [7.065, 7.325, 21.475], [1.502, 3.591, 20.692], [5.362, 7.348, 22.695], [0.082, 3.515, 22.281], [0.801, 10.222, 18.982], [1.38, 5.93, 14.71], [9.791, 5.871, 15.114], [8.313, 7.587, 17.968], [7.145, 0.336, 16.202], [8.42, 1.33, 19.924], [2.844, 5.547, 16.906], [9.658, 9.105, 22.097], [2.712, 6.507, 19.274], [1.816, 10.383, 17.137], [5.526, 5.614, 16.454], [9.249, 1.93, 18.058], [8.124, 8.083, 22.868], [8.411, 6.208, 20.331], [9.274, 5.135, 21.855], [5.791, 1.982, 20.868], [4.642, 9.193, 18.583], [2.814, 2.141, 21.219], [4.994, 5.422, 20.447], [2.19, 0.635, 15.336], [2.43, 5.047, 21.699], [3.079, 0.024, 22.461], [8.583, 9.038, 20.386], [6.486, 3.903, 20.713], [0.166, 1.856, 14.317], [3.364, 9.428, 20.17], [0.205, 5.761, 16.97], [10.357, 6.795, 22.341], [4.273, 8.962, 21.931], [6.678, 7.32, 16.883], [4.812, 2.122, 18.44], [4.731, 3.682, 22.776], [5.592, 0.042, 22.421], [8.119, 3.322, 21.76], [6.238, 1.69, 15.117], [0.238, 7.281, 19.065], [9.282, 5.731, 18.438], [3.342, 3.576, 19.137], [9.485, 1.827, 21.638], [5.354, 7.212, 18.367], [0.306, 0.377, 22.248], [8.843, 7.266, 13.996], [6.66, 3.466, 16.26], [6.928, 0.142, 20.795], [1.726, 7.114, 17.587], [0.533, 1.587, 17.11], [2.977, 7.375, 22.157], [1.787, 0.245, 20.728], [8.705, 10.456, 17.523], [1.394, 6.852, 20.95], [5.898, 8.796, 20.528], [0.415, 1.975, 20.097], [0.158, 5.079, 20.214], [0.936, 8.821, 21.064], [5.969, 9.273, 16.874], [2.043, 7.021, 11.338], [4.001, 2.093, 14.28], [0.494, 8.729, 16.869], [4.685, 3.103, 16.724], [5.716, 0.296, 19.105], [0.979, 3.25, 14.058], [3.451, 0.658, 18.075], [1.182, 10.401, 13.151], [2.59, 6.015, 13.747], [1.166, 1.916, 15.669], [2.521, 7.264, 9.962], [6.821, 1.888, 17.641], [7.741, 9.415, 14.903], [1.756, 3.394, 15.454], [9.483, 2.681, 14.851], [1.974, 4.854, 15.821]]}, "structure_after_r2SCAN": {"cell_angstrom": [10.5, 10.5, 28.0], "elements": "O O O Si O O Si Si O O O O O O Si O O Si Si O O O Si O O Si Si Si Si O O O Si Si O O O O O O O O O Si O Si O O O O O O Si Si Si O Si O Si O Si O O Si O Si Si O O O O O O O Hf Hf O O O Hf O O O Hf O Hf Hf O O O O Hf O Hf O O Hf O Hf O Hf O O Hf O Hf O O O O O O Hf O O O O Hf Hf Hf O O O O O Hf O Hf O O O Hf Hf Hf O O Hf O Hf O O O O O Be Sr O O O Be O Sr Be Be O O O O Be Be", "tags": "0101010001001100011110011111000000101000011100110011001110000000111100112121111221111222211111112111122221221222211122112221111212112112212211211111111111111111", "positions_angstrom": [[1.491, 1.993, 8.754], [2.616, 3.819, 10.358], [9.067, 2.102, 5.248], [3.497, 0.17, 10.798], [9.126, 8.83, 7.406], [2.705, 5.85, 12.138], [10.117, 4.784, 8.13], [3.852, 3.66, 6.417], [1.049, 8.034, 7.473], [4.119, 9.229, 10.254], [8.272, 7.332, 5.405], [5.706, 0.946, 7.975], [7.523, 2.14, 9.665], [0.164, 10.196, 8.825], [5.2, 6.271, 7.032], [8.322, 10.027, 5.21], [3.523, 3.583, 7.977], [0.735, 0.899, 9.686], [2.115, 4.356, 11.776], [0.522, 4.583, 11.885], [9.313, 9.195, 11.49], [2.605, 4.09, 5.505], [10.39, 8.672, 8.408], [1.79, 0.207, 10.731], [9.131, 6.348, 11.532], [8.541, 2.111, 10.933], [7.832, 9.888, 11.392], [9.597, 4.822, 11.221], [1.323, 4.971, 5.879], [8.034, 4.657, 5.602], [4.728, 7.453, 6.026], [4.507, 6.543, 8.479], [7.152, 0.854, 8.726], [3.943, 8.838, 6.322], [6.403, 4.484, 14.376], [4.949, 4.838, 6.327], [9.937, 4.663, 9.672], [9.481, 3.463, 7.426], [6.614, 1.457, 5.529], [8.233, 0.871, 7.507], [0.058, 4.29, 5.14], [7.293, 10.085, 9.834], [2.384, 3.349, 12.982], [3.726, 7.926, 9.182], [1.112, 4.947, 7.507], [1.286, 8.006, 5.86], [10.056, 1.642, 10.529], [3.819, 1.502, 9.844], [4.82, 10.1, 5.895], [6.773, 6.34, 7.293], [8.588, 3.595, 11.6], [10.145, 7.682, 9.63], [9.26, 3.594, 5.809], [5.319, 1.043, 6.385], [2.911, 2.716, 9.204], [6.56, 7.316, 14.653], [7.704, 8.302, 13.878], [9.29, 6.03, 7.49], [9.034, 8.709, 5.781], [0.013, 8.662, 5.132], [8.076, 6.075, 6.409], [2.578, 8.879, 5.471], [1.52, 6.485, 5.382], [8.101, 0.973, 5.884], [7.076, 8.869, 12.45], [5.666, 5.851, 14.767], [10.002, 7.731, 11.236], [0.912, 7.79, 12.003], [3.565, 8.89, 7.901], [4.25, 2.17, 5.989], [4.237, 6.118, 14.192], [8.0, 0.928, 11.943], [7.315, 5.544, 22.137], [9.17, 3.946, 18.576], [4.603, 5.781, 22.237], [4.525, 5.383, 18.355], [10.04, 4.248, 14.347], [3.349, 8.811, 17.339], [8.409, 5.667, 16.452], [4.72, 1.878, 22.277], [8.627, 0.429, 22.279], [3.721, 0.416, 12.361], [6.334, 4.168, 18.707], [9.996, 9.176, 18.493], [8.834, 2.528, 16.043], [7.385, 7.471, 21.451], [1.821, 3.737, 20.668], [5.682, 7.494, 22.67], [0.401, 3.661, 22.256], [1.076, 10.368, 18.967], [1.632, 6.071, 14.692], [10.038, 6.002, 15.097], [8.615, 7.721, 17.924], [7.42, 0.466, 16.172], [8.731, 1.468, 19.901], [3.114, 5.692, 16.885], [9.978, 9.251, 22.072], [3.019, 6.665, 19.246], [2.112, 10.532, 17.14], [5.773, 5.744, 16.434], [9.532, 2.074, 18.041], [8.444, 8.229, 22.844], [8.73, 6.354, 20.306], [9.593, 5.281, 21.831], [6.11, 2.128, 20.844], [4.951, 9.32, 18.573], [3.134, 2.288, 21.195], [5.314, 5.568, 20.422], [2.474, 0.796, 15.345], [2.749, 5.194, 21.674], [3.398, 0.17, 22.436], [8.902, 9.185, 20.362], [6.805, 4.05, 20.689], [0.415, 1.982, 14.343], [3.672, 9.558, 20.154], [0.479, 5.924, 16.942], [10.676, 6.941, 22.317], [4.593, 9.108, 21.906], [6.955, 7.443, 16.873], [5.106, 2.254, 18.434], [5.05, 3.828, 22.751], [5.911, 0.189, 22.397], [8.438, 3.468, 21.735], [6.507, 1.822, 15.096], [0.539, 7.434, 19.044], [9.582, 5.869, 18.424], [3.621, 3.734, 19.134], [9.805, 1.973, 21.614], [5.663, 7.338, 18.364], [0.626, 0.523, 22.224], [9.043, 7.388, 13.988], [6.914, 3.6, 16.24], [7.247, 0.288, 20.771], [2.019, 7.267, 17.568], [0.812, 1.731, 17.106], [3.296, 7.521, 22.132], [2.107, 0.392, 20.703], [8.987, 10.602, 17.483], [1.713, 6.998, 20.925], [6.218, 8.942, 20.504], [0.734, 2.122, 20.082], [0.474, 5.22, 20.176], [1.255, 8.967, 21.04], [6.264, 9.4, 16.866], [2.087, 7.054, 11.324], [4.266, 2.208, 14.239], [0.788, 8.884, 16.835], [4.945, 3.226, 16.714], [6.002, 0.434, 19.1], [1.211, 3.382, 14.082], [3.715, 0.811, 18.109], [1.376, 10.482, 13.232], [2.822, 6.088, 13.704], [1.44, 2.059, 15.681], [2.499, 7.277, 9.926], [7.078, 2.01, 17.614], [7.969, 9.572, 14.818], [2.006, 3.542, 15.462], [9.736, 2.817, 14.848], [2.214, 5.004, 15.821]]}, "run_times": ["melt and quench of 2 cells with the learned potential PET-MAD, 64 runs (160 atoms): 2,404 to 5,234 s each on 4 vCPUs (AMD EPYC, Intel Xeon).", "r²SCAN relaxation, 128 runs (160 atoms): 104 to 851 s each on 16 vCPUs (AMD EPYC, Intel Xeon).", "HSE06 single point, 4 runs (160 atoms): 372 to 573 s each on 16 vCPUs (AMD EPYC, Intel Xeon)."]}